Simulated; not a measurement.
{"property": "energy of a planar fault", "host": "Ni3Si", "host_structure": "L1₂", "fault": "superlattice extrinsic stacking fault on (1 1 1), with a shift of 1/3[-1 -1 2] on each of two neighbouring planes", "series": ["The superlattice extrinsic stacking fault on (1 1 1), with a shift of 1/3[-1 -1 2] on each of two neighbouring planes in L1₂ crystals", "Planar faults in L1₂ Ni3Si"], "definition": "The energy is the excess over the perfect crystal, for each unit of the fault's area.", "method": "r²SCAN, with plane waves and PAW, in a periodic cell of 48 atoms with no vacuum, and one fault in its 24 Å. The learned potential PET-MAD relaxed 4 shaken starts, and 4 in cells doubled in the plane. r²SCAN relaxed the ideal structure, the potential's lowest and a shake of the best, with the atoms and the cell's third vector free. No atom was added or removed. The plane waves faded out smoothly about a cutoff of 480 eV, with Gaussian smearing of 0.2 eV, and energies are taken to zero width. It was relaxed on 9×9×3 (generalised) k-points, and its energy is on 17×17×4 (generalised). The DFT code's search for lower electronic states ran on each final structure, on the coarser mesh, and included magnetic ones. PBEsol, RPBE and LDA repeated it as single points on r²SCAN's structures, at 360, 360 and 360 eV. The structures were scaled by 0.999 for PBEsol, 1.020 for RPBE and 0.990 for LDA, which brings the pure host to that functional's own volume. There is no spin–orbit coupling, and no vibration or temperature. Neighbours are listed out to 2.99 Å, or to 1.22 times the nearest one's distance if that is more.", "known_errors": "This method missed its check against measurements. On 15 faults in eight ordered metals the median error was 41% (57 mJ/m²), 13 were too high, seven of them twofold or more, and only 52 of 75 pairs were in the right order. Cells half as long again moved 14 faults' energies by 1.2 mJ/m² (0.5%) on average, and at most by 9 (2.5%). A search with about three times the starts changed none of 19 boundaries drawn at random. A metal's expansion is an estimate, corrected by the finer mesh's stress and a guessed stiffness, and can differ by 0.05 Å from its relaxed structure's.", "fault_energy_mJ_per_m2": {"r2SCAN": 436, "PBEsol": 439, "RPBE": 398, "LDA": 454}, "agreement": "The methods agree on the sign. They span 56, or 13% of their mean size.", "at_the_fault_r2SCAN": {"energy_for_each_cell_of_the_plane_meV": 565.9, "area_of_that_cell_ang2": 20.79, "on_the_coarser_mesh_mJ_per_m2": 436, "expansion_along_the_normal_ang": 0.0, "nearest_inequivalent_atoms": [{"element": "Ni", "height_ang": -4.0, "neighbours_ang": "4 Ni at 2.443, 1 Si at 2.445, 3 Si at 2.451, 2 Ni at 2.452, 2 Ni at 2.457", "bader_charge_e": -0.16}, {"element": "Si", "height_ang": -3.97, "neighbours_ang": "3 Ni at 2.432, 6 Ni at 2.450, 3 Ni at 2.469", "bader_charge_e": 0.48}, {"element": "Ni", "height_ang": -2.0, "neighbours_ang": "1 Si at 2.432, 2 Ni at 2.438, 4 Ni at 2.450, 3 Si at 2.451, 2 Ni at 2.461", "bader_charge_e": -0.16}, {"element": "Si", "height_ang": -2.0, "neighbours_ang": "9 Ni at 2.449, 3 Ni at 2.453", "bader_charge_e": 0.47}, {"element": "Ni", "height_ang": 0.0, "neighbours_ang": "4 Si at 2.449, 8 Ni at 2.449", "bader_charge_e": -0.16}, {"element": "Si", "height_ang": 0.0, "neighbours_ang": "12 Ni at 2.452", "bader_charge_e": 0.46}]}, "starts_on_the_coarser_mesh_r2SCAN": [{"start": "the ideal structure", "atoms": 48, "energy_mJ_per_m2": 436, "sideways_move_from_the_ideal_ang": 0.0, "ended": "as the one given"}, {"start": "the potential's lowest", "atoms": 48, "energy_mJ_per_m2": 436, "sideways_move_from_the_ideal_ang": 0.0}, {"start": "a shake of the best", "atoms": 48, "energy_mJ_per_m2": 437, "sideways_move_from_the_ideal_ang": 0.0}], "perfect_crystal_r2SCAN": {"space_group": "Pm-3m (221)", "unstrained_cell_to_which_the_indices_refer": {"a_ang": 3.464, "b_ang": 3.464, "c_ang": 3.464, "alpha": 90.0, "beta": 90.0, "gamma": 90.0}, "bulk_modulus_at_fixed_shape_and_sites_GPa": 240, "atoms": [{"element": "Ni", "neighbours_ang": "8 Ni at 2.450, 4 Si at 2.450", "bader_charge_e": -0.16}, {"element": "Si", "neighbours_ang": "12 Ni at 2.450", "bader_charge_e": 0.48}]}, "structure_r2SCAN": {"space_group": "R-3m (166)", "cell_ang": [[4.899, 0.0, 0.0], [2.45, 4.243, 0.0], [-2.45, -1.414, 23.998]], "atoms_ang": ["Ni 3.674 3.536 1.002", "Ni 4.899 1.414 1.002", "Ni 6.124 3.536 1.002", "Si 2.450 1.414 1.003", "Ni 3.675 0.707 3.002", "Ni 2.450 2.829 3.002", "Ni 1.225 0.707 3.002", "Si 4.899 2.829 3.001", "Ni 1.225 2.121 5.003", "Ni 2.450 0.001 5.003", "Ni 3.674 2.121 5.003", "Si 0.000 0.000 5.005", "Ni 3.678 3.534 6.997", "Ni 4.899 1.419 6.997", "Ni 6.120 3.534 6.997", "Si 2.450 1.414 7.027", "Ni 3.680 0.704 9.001", "Ni 2.450 2.835 9.001", "Ni 1.219 0.704 9.001", "Si 4.899 2.829 9.004", "Ni 3.674 3.536 11.001", "Ni 4.899 1.414 11.001", "Ni 6.124 3.536 11.001", "Si 2.450 1.414 11.001", "Ni 1.219 2.125 13.001", "Ni 2.450 -0.007 13.001", "Ni 3.680 2.125 13.001", "Si 0.000 0.000 12.997", "Ni 1.221 -0.705 15.004", "Ni 0.000 1.410 15.004", "Ni -1.221 -0.705 15.004", "Si 2.450 1.414 14.974", "Ni 3.674 0.707 16.999", "Ni 2.450 2.828 16.999", "Ni 1.225 0.707 16.999", "Si 4.899 2.829 16.996", "Ni 1.225 2.122 18.999", "Ni 2.450 0.000 18.999", "Ni 3.675 2.122 18.999", "Si 0.000 0.000 19.000", "Ni 1.225 -0.707 21.000", "Ni 0.000 1.414 21.000", "Ni -1.225 -0.707 21.000", "Si 2.450 1.414 20.998", "Ni 3.674 0.707 23.000", "Ni 2.450 2.829 23.000", "Ni 1.225 0.707 23.000", "Si 4.899 2.829 23.000"]}, "run_times": ["r²SCAN relaxation of the perfect crystal, in the DFT code (4 atoms): 31 s on 8 vCPUs (AMD EPYC).", "a search of a boundary's structures on the learned potential PET-MAD (48 atoms): 71 s on 16 vCPUs (AMD EPYC).", "r²SCAN relaxation of a fault, with single points of it and of the perfect crystal, in the DFT code (48 atoms): 1,243 s on 16 vCPUs (AMD EPYC).", "PBEsol search for the perfect crystal's volume, in the DFT code (4 atoms): 7 s on 8 vCPUs (AMD EPYC).", "PBEsol single points on r²SCAN's structures, in the DFT code (48 atoms): 159 s on 16 vCPUs (AMD EPYC).", "RPBE search for the perfect crystal's volume, in the DFT code (4 atoms): 10 s on 8 vCPUs (AMD EPYC).", "RPBE single points on r²SCAN's structures, in the DFT code (48 atoms): 271 s on 16 vCPUs (AMD EPYC).", "LDA search for the perfect crystal's volume, in the DFT code (4 atoms): 8 s on 8 vCPUs (AMD EPYC).", "LDA single points on r²SCAN's structures, in the DFT code (48 atoms): 155 s on 16 vCPUs (AMD EPYC)."]}